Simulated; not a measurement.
{"material": "amorphous SiO₂/largely crystalline HfO₂ with an oxide layer of 75% V and 25% Ti", "family": "dipole layers between amorphous silica and largely crystalline hafnia", "design": {"dopant": "V", "codopant": "Ti", "share": 25}, "added_cations_1e14_per_cm2": {"Ti": 1.81, "V": 5.44}, "method": "Learned potentials made this structure. NEP89 quenched the two films, and PET-MAD relaxed them, and then, with every mass set to 25 u, melted the middle of the stack at 5000 K, held it at 3200 K for 4.5 ps, cooled it to 1400 K in 9 ps and then to 100 K, and relaxed it. r²SCAN at 500 eV (PAW, Γ point, dipole correction) then relaxed it for up to 12 steps, towards 0.12 eV/Å. Atoms tagged 0 stayed where the potentials put them, and those tagged 2 moved as one body. The undoped stacks' and crystalline oxides' values were calculated beforehand in the DFT code, with the same PAW files. A threshold shift is the vacuum step of a blank, which is the same stack with a layer of HfO₂, less this stack's.", "check_against_measurements": "This method missed its check: for six elements, differences between mean shifts were 0.32 V off, where 0.25 was allowed and predicting no change gives 0.44. That supports a large change's direction, and not its size. The other quantities are unchecked. Measured with Ti alone, in other stacks: about +0.25 V for 1 nm of its oxide (Maeng et al., Applied Physics Letters 96, 082905, 2010). No measured shift was compared for V.", "limits": "There is no silicon channel, gate metal or fixed charge, and the layer was put at the interface by hand. The potentials have no explicit long-range electrostatics. PET-MAD's energies favour large dipoles more than r²SCAN's do, so it probably exaggerates differences between layers. The slab's free faces can set its gap. The melt's height is fixed by an assumed volume for each oxide, which the added thickness mostly repeats.", "note": "This is one small glass. Its step scatters from glass to glass by 0.6 to 1.2 V, depending on the layer, so only the mean of many is a prediction. A state's shares are as the DFT code divides it among the atoms, and another division would give other shares.", "zero_of_the_shifts": "The blank only adds HfO₂ to HfO₂, which should shift nothing, yet its vacuum step lies 0.26 ± 0.05 V from that of the stack with no layer, for an unknown cause. So the zero of these shifts is unsure by about that much, and those from the blank were mostly more negative than the measured ones. This layer's mean shift is negative from the blank and positive from the stack with no layer, so the calculation doesn't show which way it moves a threshold.", "threshold_shift_of_all_cells_V": {"mean": -0.222, "standard_error": 0.061, "cells": 125, "mean_from_the_stack_with_no_layer": 0.061}, "r2SCAN": {"vacuum_step_hafnia_less_silica_eV": -1.05, "slab_gap_eV": 2.18, "highest_filled_state_shares": {"O": 0.95, "Si": 0.0, "Hf": 0.05, "V": 0.0, "Ti": 0.0}, "lowest_empty_state_shares": {"O": 0.26, "Si": 0.0, "Hf": 0.02, "V": 0.71, "Ti": 0.01}, "threshold_shift_V": -0.577, "largest_force_left_eV_per_angstrom": 0.105, "dopants": {"Ti": {"effective_coordination_number": 3.91, "oxygen_bond_angstrom": 1.82, "share_of_its_oxygens_on_Si": 0.43, "share_of_its_oxygens_on_Hf": 0.29}, "V": {"effective_coordination_number": 3.76, "oxygen_bond_angstrom": 1.7, "share_of_its_oxygens_on_Si": 0.19, "share_of_its_oxygens_on_Hf": 0.52}}, "Si_O_Si_bridges": 43, "oxygens_on_one_Si": 10, "O_O_bonds": 0}, "structure_from_the_learned_potentials": {"cell_angstrom": [10.5, 10.5, 30.0], "elements": "O O O Si O Si Si Si O O O O O O Si O Si Si O O O O O O Si O Si O O Si Si Si O Si O O O Si Si O O O O O O O O Si O O O Si O Si O O O O O O Si O Si O Si O Si O Si O Si O O O O O O O Hf O O O O O O Hf Hf Hf O Hf O Hf O O Hf O O O O O O O O O O Hf O O Hf O O O O Hf O Hf Hf O O O O Hf O Hf O O Hf O O O Hf Hf O O Hf Hf Hf Hf O Hf Hf O O Hf O V O O V O V Ti O O O O O Ti O O O O O V O V O O O V O", "tags": "101000111111111001111000110001010101111100111011101011100000001001110000112112112122122211111222121211211222112211112222212112211111212222212221111111111111111111111111111", "positions_angstrom": [[3.278, 6.546, 10.446], [4.009, 0.845, 5.916], [1.341, 0.749, 11.42], [4.506, 9.771, 6.031], [3.148, 3.468, 6.384], [2.521, 4.906, 6.98], [2.9, 5.027, 9.989], [9.139, 2.963, 9.388], [7.468, 9.113, 11.983], [7.771, 6.749, 10.728], [3.759, 2.605, 15.006], [6.684, 3.754, 12.681], [1.544, 4.796, 10.991], [8.793, 10.0, 14.69], [2.628, 1.976, 13.994], [4.399, 2.02, 8.276], [7.486, 9.611, 6.222], [4.372, 2.266, 9.879], [1.285, 1.702, 14.869], [3.739, 0.994, 10.599], [5.474, 7.499, 11.54], [7.993, 0.663, 6.081], [10.472, 0.589, 6.466], [8.596, 8.468, 5.808], [5.881, 9.085, 11.606], [5.966, 5.036, 10.394], [9.773, 7.464, 6.364], [3.448, 8.718, 5.32], [9.188, 4.302, 8.494], [2.836, 0.239, 11.68], [3.411, 1.947, 6.979], [6.651, 3.69, 11.067], [0.634, 7.739, 5.475], [0.062, 1.7, 11.529], [2.069, 1.305, 7.637], [3.03, 9.164, 11.324], [9.614, 8.043, 12.496], [8.496, 8.063, 11.314], [1.235, 4.122, 12.477], [8.148, 3.372, 10.572], [2.666, 6.396, 6.272], [0.243, 10.16, 8.861], [9.102, 8.797, 10.046], [3.608, 3.62, 10.303], [0.027, 3.024, 12.462], [9.349, 5.873, 6.291], [5.795, 9.697, 10.079], [2.34, 7.696, 11.157], [1.079, 7.899, 10.145], [8.902, 1.745, 8.36], [3.163, 0.668, 13.214], [9.834, 4.478, 7.005], [5.85, 2.425, 10.485], [3.398, 4.055, 15.666], [10.467, 2.382, 10.072], [1.863, 9.152, 7.16], [10.144, 7.732, 7.941], [6.03, 9.548, 5.45], [9.42, 3.087, 6.2], [0.948, 4.583, 7.154], [9.185, 1.55, 6.759], [3.348, 5.159, 8.337], [6.164, 6.635, 10.342], [7.209, 9.273, 7.785], [2.166, 7.961, 6.046], [2.494, 3.175, 12.888], [10.461, 8.62, 9.244], [6.559, 5.378, 14.874], [1.078, 0.036, 7.521], [4.611, 9.432, 7.629], [5.838, 8.989, 8.583], [5.655, 7.423, 8.972], [4.864, 10.199, 15.72], [3.428, 3.202, 19.329], [1.651, 4.378, 24.628], [6.427, 7.865, 15.718], [0.016, 6.104, 18.976], [4.09, 0.869, 24.678], [9.784, 0.608, 19.331], [6.655, 3.45, 18.515], [1.686, 2.632, 22.671], [10.0, 3.856, 17.164], [1.65, 0.878, 24.624], [6.903, 7.873, 24.628], [0.425, 0.764, 21.005], [5.528, 4.372, 23.154], [0.28, 4.375, 23.152], [8.196, 6.121, 24.252], [0.588, 4.276, 20.882], [6.956, 2.815, 20.516], [0.601, 9.533, 18.879], [1.369, 6.26, 20.502], [0.694, 9.745, 13.626], [4.093, 4.371, 24.678], [5.527, 0.87, 23.156], [9.341, 0.874, 24.68], [2.407, 5.76, 18.308], [1.688, 9.623, 22.67], [2.943, 0.585, 20.352], [9.344, 4.373, 24.678], [3.617, 7.955, 14.588], [0.419, 7.919, 21.152], [9.659, 2.626, 22.862], [8.296, 9.043, 17.22], [8.186, 4.759, 20.25], [8.194, 9.621, 24.254], [9.664, 9.626, 22.864], [4.411, 2.621, 22.865], [6.436, 9.701, 20.38], [5.964, 7.828, 21.014], [6.938, 6.124, 22.669], [9.662, 6.124, 22.859], [5.278, 9.66, 12.969], [4.022, 10.35, 17.505], [1.264, 6.674, 15.876], [9.83, 4.178, 19.225], [8.193, 2.623, 24.255], [4.413, 9.62, 22.862], [6.939, 9.618, 22.671], [6.902, 4.375, 24.625], [1.652, 7.872, 24.622], [1.025, 2.175, 16.819], [1.689, 6.12, 22.666], [1.485, 7.753, 17.753], [3.174, 5.311, 20.722], [4.413, 6.121, 22.862], [0.277, 0.877, 23.155], [5.953, 1.078, 20.957], [0.693, 2.411, 18.976], [5.752, 4.338, 21.066], [1.731, 9.493, 20.557], [2.058, 2.327, 20.488], [9.344, 7.871, 24.675], [7.298, 6.85, 18.384], [0.28, 7.872, 23.15], [5.531, 7.87, 23.155], [2.944, 6.12, 24.25], [2.943, 2.622, 24.253], [4.093, 7.87, 24.679], [6.608, 6.038, 20.308], [2.944, 9.62, 24.252], [6.936, 2.621, 22.672], [6.9, 0.872, 24.625], [10.413, 5.106, 15.628], [4.459, 4.173, 16.909], [7.647, 7.391, 16.838], [8.931, 4.282, 14.512], [2.445, 7.854, 19.679], [7.244, 4.049, 14.367], [9.44, 0.638, 12.103], [9.457, 9.883, 16.302], [5.133, 8.87, 14.649], [8.751, 2.313, 19.791], [1.959, 7.182, 12.621], [8.952, 6.517, 16.184], [5.274, 9.647, 18.858], [8.251, 10.016, 19.79], [2.378, 6.667, 14.319], [5.282, 1.557, 17.499], [2.995, 8.689, 17.186], [0.285, 8.955, 16.339], [6.825, 2.855, 15.667], [1.844, 3.98, 16.201], [5.837, 3.023, 17.112], [0.914, 5.119, 13.746], [3.647, 4.953, 19.153], [9.809, 0.896, 17.158], [5.125, 5.779, 18.996], [2.485, 1.109, 17.425], [9.702, 9.732, 13.163], [3.53, 5.286, 14.648]]}, "structure_after_r2SCAN": {"cell_angstrom": [10.5, 10.5, 30.0], "elements": "O O O Si O Si Si Si O O O O O O Si O Si Si O O O O O O Si O Si O O Si Si Si O Si O O O Si Si O O O O O O O O Si O O O Si O Si O O O O O O Si O Si O Si O Si O Si O Si O O O O O O O Hf O O O O O O Hf Hf Hf O Hf O Hf O O Hf O O O O O O O O O O Hf O O Hf O O O O Hf O Hf Hf O O O O Hf O Hf O O Hf O O O Hf Hf O O Hf Hf Hf Hf O Hf Hf O O Hf O V O O V O V Ti O O O O O Ti O O O O O V O V O O O V O", "tags": "101000111111111001111000110001010101111100111011101011100000001001110000112112112122122211111222121211211222112211112222212112211111212222212221111111111111111111111111111", "positions_angstrom": [[3.357, 6.564, 10.455], [4.009, 0.845, 5.916], [1.428, 0.826, 11.367], [4.506, 9.771, 6.031], [3.148, 3.468, 6.384], [2.521, 4.906, 6.98], [2.942, 5.053, 9.982], [9.162, 2.966, 9.379], [7.514, 9.155, 11.968], [7.778, 6.751, 10.782], [3.796, 2.781, 14.947], [6.683, 3.812, 12.636], [1.563, 4.852, 10.934], [8.856, 10.256, 14.573], [2.669, 2.102, 13.958], [4.399, 2.02, 8.276], [7.486, 9.611, 6.222], [4.422, 2.305, 9.867], [1.322, 1.858, 14.829], [3.847, 1.037, 10.633], [5.508, 7.567, 11.547], [7.993, 0.663, 6.081], [10.472, 0.589, 6.466], [8.596, 8.468, 5.808], [5.932, 9.152, 11.576], [5.994, 5.07, 10.365], [9.773, 7.464, 6.364], [3.448, 8.718, 5.32], [9.188, 4.302, 8.494], [2.907, 0.298, 11.684], [3.411, 1.947, 6.979], [6.699, 3.731, 11.026], [0.634, 7.739, 5.475], [0.139, 1.758, 11.463], [2.069, 1.305, 7.637], [3.083, 9.225, 11.3], [9.61, 8.056, 12.576], [8.528, 8.049, 11.362], [1.258, 4.198, 12.432], [8.212, 3.393, 10.593], [2.666, 6.396, 6.272], [0.243, 10.16, 8.861], [9.18, 8.745, 10.099], [3.654, 3.652, 10.308], [0.075, 3.071, 12.412], [9.349, 5.873, 6.291], [5.831, 9.731, 10.047], [2.415, 7.753, 11.099], [1.189, 7.915, 10.05], [8.902, 1.745, 8.36], [3.188, 0.762, 13.219], [9.834, 4.478, 7.005], [5.924, 2.473, 10.404], [3.442, 4.256, 15.558], [10.538, 2.435, 10.006], [1.863, 9.152, 7.16], [10.144, 7.732, 7.941], [6.03, 9.548, 5.45], [9.42, 3.087, 6.2], [0.948, 4.583, 7.154], [9.185, 1.55, 6.759], [3.348, 5.159, 8.337], [6.176, 6.668, 10.358], [7.209, 9.273, 7.785], [2.166, 7.961, 6.046], [2.535, 3.276, 12.831], [10.498, 8.614, 9.234], [6.532, 5.619, 14.682], [1.078, 0.036, 7.521], [4.611, 9.432, 7.629], [5.838, 8.989, 8.583], [5.655, 7.423, 8.972], [4.911, 10.459, 15.596], [3.445, 3.577, 19.243], [1.689, 4.741, 24.519], [6.457, 8.106, 15.658], [0.11, 6.432, 18.832], [4.128, 1.232, 24.569], [9.794, 0.953, 19.225], [6.692, 3.758, 18.418], [1.724, 2.994, 22.562], [10.026, 4.161, 17.057], [1.688, 1.241, 24.516], [6.941, 8.235, 24.52], [0.432, 1.11, 20.897], [5.566, 4.735, 23.046], [0.318, 4.737, 23.044], [8.234, 6.484, 24.144], [0.634, 4.627, 20.77], [6.996, 3.162, 20.424], [0.608, 9.888, 18.762], [1.409, 6.62, 20.404], [0.742, 9.84, 13.507], [4.131, 4.734, 24.57], [5.566, 1.233, 23.047], [9.379, 1.237, 24.572], [2.516, 6.113, 18.126], [1.726, 9.985, 22.562], [2.958, 0.941, 20.28], [9.382, 4.736, 24.569], [3.645, 8.162, 14.512], [0.446, 8.271, 21.038], [9.697, 2.988, 22.754], [8.348, 9.35, 17.098], [8.234, 5.119, 20.133], [8.232, 9.984, 24.145], [9.702, 9.989, 22.756], [4.449, 2.984, 22.756], [6.452, 10.056, 20.284], [5.994, 8.177, 20.906], [6.976, 6.486, 22.56], [9.7, 6.486, 22.75], [5.313, 9.821, 12.879], [4.066, 10.628, 17.383], [1.273, 6.932, 15.75], [9.874, 4.516, 19.116], [8.231, 2.986, 24.146], [4.451, 9.983, 22.754], [6.977, 9.98, 22.563], [6.94, 4.738, 24.516], [1.69, 8.234, 24.513], [1.074, 2.447, 16.749], [1.727, 6.482, 22.557], [1.5, 8.067, 17.625], [3.243, 5.745, 20.583], [4.451, 6.483, 22.753], [0.315, 1.239, 23.046], [5.985, 1.436, 20.848], [0.729, 2.749, 18.869], [5.789, 4.691, 20.949], [1.738, 9.851, 20.436], [2.086, 2.682, 20.387], [9.382, 8.234, 24.566], [7.396, 7.184, 18.315], [0.318, 8.235, 23.041], [5.569, 8.233, 23.046], [2.982, 6.483, 24.142], [2.981, 2.985, 24.145], [4.131, 8.233, 24.57], [6.643, 6.39, 20.203], [2.982, 9.982, 24.144], [6.974, 2.984, 22.563], [6.938, 1.234, 24.516], [10.429, 5.364, 15.513], [4.508, 4.418, 16.793], [7.71, 7.696, 16.756], [8.937, 4.576, 14.385], [2.451, 8.207, 19.554], [7.263, 4.278, 14.267], [9.497, 0.683, 11.969], [9.508, 10.201, 16.186], [5.163, 9.084, 14.583], [8.794, 2.674, 19.687], [1.959, 7.286, 12.553], [8.984, 6.803, 16.08], [5.284, 9.954, 18.766], [8.25, 10.372, 19.649], [2.434, 6.858, 14.248], [5.338, 1.821, 17.418], [3.019, 8.984, 17.053], [0.342, 9.278, 16.224], [6.889, 3.123, 15.599], [1.897, 4.216, 16.106], [5.883, 3.292, 17.027], [0.938, 5.22, 13.671], [3.711, 5.32, 19.022], [9.824, 1.214, 17.051], [5.211, 6.11, 18.836], [2.533, 1.393, 17.375], [9.74, 9.814, 13.071], [3.582, 5.466, 14.517]]}, "run_times": ["melt and quench of 2 cells with the learned potential PET-MAD, 64 runs (171 atoms): 2,806 to 5,474 s each on 4 vCPUs (AMD EPYC, Intel Xeon).", "r²SCAN relaxation, 127 runs (171 atoms): 115 to 875 s each on 16 vCPUs (AMD EPYC, Intel Xeon).", "HSE06 single point, 4 runs (171 atoms): 516 to 1,240 s each on 16 vCPUs (AMD EPYC, Intel Xeon)."]}